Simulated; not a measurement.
{"formula": "K2PuBr6", "space_group": "C2/m", "property": "orbital make-up of the electronic states", "method": {"name": "r²SCAN+U (U = 1 eV on Pu), with Löwdin's projections of the states", "program": "dft", "known_error": "We haven't tested it with a U on an f shell, and without a U another choice of orbitals often changes a share by 10 to 60% of itself, and typically moves a centre by 0.1 eV, or by 0.3 for an early metal's d and 0.7 for a metal's p."}, "notes": ["The DFT code projects the states on free atoms' orbitals, made orthogonal by Löwdin's method, and our own script averages over energy, so counts and shares are approximate.", "A shell's centre is the mean energy of the middle 80% of its filled states, over all its element's atoms, and its marks are the means around their 10% and 90% points. Its count includes its share of the bonds, so a formally empty shell has one too.", "Energies are from the valence-band top, and states are counted down to −12 eV, or −17 for K 3p, Pu 6d and Br 4p. A shell may have gaps between its marks, so its centre is a mean and needn't be a level. Weight in a distant band can pull a mark far out, and the centre too.", "The U lowers the filled states of the shell that it acts on and raises the empty ones, so these figures depend on its size.", "In reality the 5f states of Pu are much changed by spin–orbit coupling and by correlation, which are left out, so their figures are only a rough guide.", "The shares of the highest filled and the lowest empty state are means over any states that are degenerate with them. Those within 0.3 eV can differ, since a flatter band nearby can outweigh that state.", "The rest of the states lies in shells that aren't named, such as most elements' outer s, or in no orbital, as between the atoms. Most metals' empty p shells aren't projected on, so their neighbours' counts and shares take in part of that weight.", "The d shell of Pu is wide enough to take in part of the neighbours' states, so its weight in the filled states can be too high.", "These states are calculated without spin–orbit coupling, which would split Br 4p.", "The remaining notes are on the crystal's structure and ground state.", "r²SCAN+U can choose the wrong magnetic order, or give one to a crystal that really has none."], "caution": "The crystal's structure or ground state is in some doubt; see the notes after the results.", "structure": {"cell": {"a": 13.157, "b": 7.59, "c": 7.815, "beta": 123.87}, "sites": [["K", "4i", 0.2367, 0, 0.7181], ["Pu", "2a", 0, 0, 0], ["Br", "4i", 0.2465, 0, 0.1523], ["Br", "8j", 0.0503, 0.2498, 0.2948]], "relaxed_in": "r²SCAN+U (U = 1 eV on Pu)", "starting_structure": "a calculated one, made by putting other elements into a structure from the Materials Project or the Crystallography Open Database and relaxing it with the learned potential PET-OMat"}, "values": {"filled_shells": {"K 3p": {"electrons_per_atom": 6.0, "centre_eV": -12.18, "lower_mark_eV": -12.2, "upper_mark_eV": -12.1}, "Pu 6d": {"electrons_per_atom": 2.3, "centre_eV": null, "lower_mark_eV": null, "upper_mark_eV": -1.4}, "Pu 5f": {"electrons_per_atom": 4.9, "centre_eV": -1.61, "lower_mark_eV": -2.2, "upper_mark_eV": -0.3}, "Br 4p": {"electrons_per_atom": 5.4, "centre_eV": -1.16, "lower_mark_eV": -2.2, "upper_mark_eV": -0.3}}, "shares_within_0.3_eV_of_the_valence_band_top_percent": {"Br 4p": 87, "Pu 5f": 11, "the rest": 1}, "shares_within_0.3_eV_of_the_conduction_band_bottom_percent": {"Pu 5f": 81, "Br 4p": 18, "the rest": 1}, "shares_of_the_highest_filled_state_percent": {"Br 4p": 69, "Pu 5f": 30, "the rest": 1}, "shares_of_the_lowest_empty_state_percent": {"Pu 5f": 92, "Br 4p": 7, "the rest": 1}}, "ground_state": {"method": "r²SCAN+U", "program": "dft", "energy_above_hull_meV_per_atom": 13, "magnetic_order": "antiferromagnetic"}, "notes_on_the_results": {"notes": ["Part of Pu 6d lies far down, among the s bands, which pull its lower mark down to −13.5 eV, and can pull its centre too, which comes out at −3.96 eV, so neither is given as a value.", "The highest energy at which K 3p holds most of the states is −12.10 eV, and the next band begins 9.25 eV above that.", "The remaining notes are on the crystal's structure and ground state.", "The crystal lies 13 meV per atom above another structure of this formula, one from Alexandria in space group P2_1/c.", "The ground state's moments on plutonium are the spins alone, without the orbital moments that spin–orbit coupling brings. The real moments on plutonium, and their order, may be quite different, or they may vanish.", "The spins lie 7.6 Å or more apart and hardly couple, so they would be paramagnetic at all but the lowest temperatures.", "The electrons with a U may settle in several states, and this is the lowest that a search found in this cell."]}, "run_times": {"this_property": ["r²SCAN+U single point with density of states (18 atoms, 48 k-points, 405-point k-mesh for the density of states, spin-polarised): 2.7 min on 16 vCPUs (Intel Xeon)."]}}